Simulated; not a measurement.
{"formula": "K3Fe2Se4", "space_group": "Pnma", "property": "magnetic ground state among collinear orders", "method": {"name": "r²SCAN+rVV10", "program": "dft", "known_error": "On insulators without a U in our tests, it told rightly whether a magnet has a net moment or is an antiferromagnet in 124 of 135, missed measured ordered moments by 0.4 μB on average, and gave an order to 9 of 22 that really have none. Its competing phases and elements may have used any of our builds. Put on one zero, their energies agreed within 0.13 meV per atom in nine of ten, but about one magnetic run in fifty ended in another state."}, "notes": ["The moments are spins alone, and a site's is that within a sphere whose radius is about 0.4 of its atom's shortest bond.", "A label such as Se1 counts that element's sites, in the structure's order.", "Without a U, the gap in r²SCAN+rVV10 of a compound with moments on an open d shell can be several times too narrow."], "caution": "Some of these results are doubtful; see the notes after them.", "values": {"magnetic_order": "antiferromagnetic", "kind_of_order_is_decided_in_this_method": true, "net_moment_μB_per_formula_unit": 0.0, "site_moments_μB": {"Fe": [3.46, -3.46], "Se1": [0.16, -0.16], "Se2": [0.19, -0.19]}, "list_of_orders": [{"order": "the ground state's order (spins opposed in none of the Fe–Fe pairs at 2.63 Å, all at 3.20 Å and all at 6.39 Å)", "energy_meV_per_magnetic_atom": -129}, {"order": "spins opposed in none of the Fe–Fe pairs at 2.63 Å, all at 3.20 Å and half at 6.39 Å", "energy_meV_per_magnetic_atom": -128}, {"order": "spins opposed in none of the Fe–Fe pairs at 2.63 Å, all at 3.20 Å and none at 6.39 Å", "energy_meV_per_magnetic_atom": -128}, {"order": "spins opposed in half of the Fe–Fe pairs at 2.63 Å, half at 3.20 Å and half at 6.39 Å", "energy_meV_per_magnetic_atom": -97}, {"order": "spins opposed in all of the Fe–Fe pairs at 2.63 Å, none at 3.20 Å and none at 6.39 Å", "energy_meV_per_magnetic_atom": -67}, {"order": "parallel spins", "energy_meV_per_magnetic_atom": 0}]}, "structure": {"cell": {"a": 7.434, "b": 11.078, "c": 11.983}, "sites": [["K", "4c", 0.0848, 0.25, 0.2359], ["K", "8d", 0.0703, 0.0703, 0.8654], ["Fe", "8d", 0.0468, 0.1296, 0.5295], ["Se", "4c", 0.3037, 0.25, 0.4654], ["Se", "4c", 0.4025, 0.25, 0.8291], ["Se", "8d", 0.1573, 0.557, 0.6121]], "relaxed_in": "r²SCAN+rVV10", "starting_structure": "a measured one from the Crystallography Open Database"}, "ground_state": {"method": "r²SCAN+rVV10", "program": "dft", "energy_above_hull_meV_per_atom": 0}, "notes_on_the_results": {"notes": ["By their coarse meshes of k-points, the list's energies can be several meV off.", "Spins are parallel out to 2.67 Å, and opposed in all of the Fe–Fe pairs at 3.04 Å. The spins form (011) layers 1.6 to 2.6 Å apart, two up and two down.", "This is the lowest state found from 34 collinear starts. The list's distances and energies, per Fe, are from rougher runs with fewer k-points, on the structure relaxed from parallel spins. With the two compared states relaxed and with the full k-points, this state lies 148 meV per Fe below parallel spins. The list leaves out further states, from −89 up."]}}